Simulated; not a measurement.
{"material": "amorphous SiO₂/largely crystalline HfO₂ with an oxide layer of 50% Be and 50% P, at 3.6×10¹⁴ cations/cm²", "family": "thinner and thicker dipole layers between amorphous silica and largely crystalline hafnia", "design": {"dopant": "P", "codopant": "Be", "share": 50, "cations": 4}, "added_cations_1e14_per_cm2": {"Be": 1.81, "P": 1.81}, "method": "Learned potentials made this structure. NEP89 quenched the two films, and PET-MAD relaxed them, and then, with every mass set to 25 u, melted the middle of the stack at 5000 K, held it at 3200 K for 4.5 ps, cooled it to 1400 K in 9 ps and then to 100 K, and relaxed it. r²SCAN at 500 eV (PAW, Γ point, dipole correction) then relaxed it for up to 12 steps, towards 0.12 eV/Å. Atoms tagged 0 stayed where the potentials put them, and those tagged 2 moved as one body. The undoped stacks' and crystalline oxides' values were calculated beforehand in the DFT code, with the same PAW files. A threshold shift is the vacuum step of a blank, which is the same stack with a layer of HfO₂, less this stack's. In trials with P alone, at eight cations a cell, no chain of bonds joined the silica to the hafnia in 3 of 16 cells. The shift of such a cell is that of two separate faces with the oxide between them, and not of a bonded gate stack. The blank's layer has as many cations as this one. What HSE06 adds to the blank is taken from a blank with eight. No cell was tested for whether bonds still join the silica to the hafnia.", "check_against_measurements": "At this dose the method failed its check. With La, Al and Y, mean shifts from the blank were 0.165 V off, where predicting no shift gives 0.166, though the three came out in the measured order. From the stack with no layer, which wasn't the check's zero, they were 0.05 V off. The measured values were interpolated or scaled from other doses, and the other elements and quantities are unchecked at this one. No measured shift was compared for Be. No measured shift was compared for P.", "limits": "There is no silicon channel, gate metal or fixed charge, and the layer was put at the interface by hand. The potentials have no explicit long-range electrostatics. PET-MAD's energies favour large dipoles more than r²SCAN's do, so it probably exaggerates differences between layers. The slab's free faces can set its gap. The melt's height is fixed by an assumed volume for each oxide, which the added thickness mostly repeats.", "note": "This is one small glass. Its step scatters from glass to glass by 0.6 to 1.2 V, depending on the layer, so only the mean of many is a prediction. A state's shares are as the DFT code divides it among the atoms, and another division would give other shares.", "zero_of_the_shifts": "The blank only adds HfO₂ to HfO₂, which should shift nothing, yet its vacuum step lies 0.21 ± 0.05 V from that of the stack with no layer, for an unknown cause. So the zero of these shifts is unsure by about that much, and those from the blank were mostly more negative than the measured ones. This layer's mean shift is negative from the blank and positive from the stack with no layer, so the calculation doesn't show which way it moves a threshold.", "threshold_shift_of_all_cells_V": {"mean": -0.17, "standard_error": 0.089, "cells": 127, "mean_from_the_stack_with_no_layer": 0.041}, "r2SCAN": {"vacuum_step_hafnia_less_silica_eV": -1.229, "slab_gap_eV": 4.186, "highest_filled_state_shares": {"Si": 0.0, "O": 0.93, "Hf": 0.07, "P": 0.0, "Be": 0.0}, "lowest_empty_state_shares": {"Si": 0.0, "O": 0.43, "Hf": 0.57, "P": 0.0, "Be": 0.0}, "threshold_shift_V": -0.464, "largest_force_left_eV_per_angstrom": 0.084, "dopants": {"Be": {"effective_coordination_number": 3.21, "oxygen_bond_angstrom": 1.569, "share_of_its_oxygens_on_Si": 0.71, "share_of_its_oxygens_on_Hf": 0.43}, "P": {"effective_coordination_number": 3.95, "oxygen_bond_angstrom": 1.537, "share_of_its_oxygens_on_Si": 0.38, "share_of_its_oxygens_on_Hf": 0.5}}, "Si_O_Si_bridges": 42, "oxygens_on_one_Si": 12, "O_O_bonds": 0}, "structure_from_the_learned_potentials": {"cell_angstrom": [10.5, 10.5, 28.0], "elements": "Si Si O O O Si O Si Si O O Si O O Si O O O O O O Si O O Si Si Si Si O O O Si O O O O Si O Si O O O O O Si O O O Si O O Si O Si O O Si O O O Si O Si O O O O O Si O Si O Hf O Hf O O O O O O O O O Hf Hf Hf Hf O O O O O O O Hf Hf Hf O O O O O Hf Hf O O O O Hf O Hf O O O Hf O Hf Hf O Hf O O Hf O O O O Hf Hf Hf O Hf O O O O O Hf O Hf O O O P Be O P Be O O O O O O", "tags": "11010011101110000100101101000010011000100000001101111100010111110011101111111111112121212122211211222122222122221212212212121221212111212111122211111111111", "positions_angstrom": [[0.743, 3.472, 13.336], [5.653, 7.498, 9.638], [6.332, 1.3, 5.341], [2.809, 2.405, 10.244], [5.314, 8.679, 8.549], [4.929, 1.329, 6.195], [4.586, 1.935, 12.075], [7.905, 3.667, 10.739], [1.256, 0.04, 12.624], [9.841, 3.925, 7.068], [6.435, 3.573, 11.418], [7.857, 10.135, 14.184], [0.063, 0.798, 11.84], [1.359, 10.039, 5.588], [8.41, 9.022, 7.535], [3.289, 8.158, 5.768], [5.456, 6.79, 6.564], [8.664, 4.738, 11.753], [3.045, 9.826, 7.781], [9.927, 9.384, 7.106], [4.407, 6.576, 10.156], [8.284, 3.799, 7.53], [1.354, 0.506, 14.178], [7.566, 0.574, 15.498], [10.483, 0.13, 6.233], [0.008, 6.372, 14.433], [7.74, 1.018, 6.116], [6.879, 6.454, 7.259], [4.402, 2.863, 6.275], [0.426, 1.409, 7.103], [8.768, 9.184, 11.799], [3.821, 6.833, 6.547], [3.861, 0.31, 5.505], [4.535, 4.535, 12.978], [9.869, 2.581, 13.562], [8.003, 7.577, 6.93], [0.567, 2.962, 7.494], [3.082, 6.84, 8.026], [8.057, 8.504, 10.571], [7.867, 2.301, 7.102], [8.279, 9.181, 9.127], [9.19, 0.723, 5.362], [6.716, 6.516, 8.878], [3.444, 5.372, 5.921], [4.472, 10.071, 8.554], [1.948, 3.514, 6.92], [8.056, 0.776, 13.056], [4.333, 0.177, 10.038], [2.856, 9.693, 6.151], [1.157, 7.357, 14.947], [8.683, 2.292, 11.045], [3.364, 5.747, 9.203], [6.442, 8.275, 10.816], [9.261, 1.588, 12.359], [8.104, 3.951, 9.122], [0.556, 2.949, 9.113], [3.469, 4.04, 6.87], [0.794, 9.004, 12.866], [7.447, 10.14, 6.897], [10.346, 10.486, 16.62], [5.39, 3.22, 12.674], [2.604, 0.244, 11.824], [1.607, 3.491, 10.252], [0.952, 3.579, 11.738], [3.98, 4.497, 8.376], [5.157, 0.792, 7.729], [2.127, 5.044, 9.989], [2.063, 3.046, 14.146], [3.604, 1.226, 11.034], [7.414, 4.981, 6.834], [8.557, 6.288, 12.095], [9.79, 6.912, 13.03], [0.81, 9.545, 18.412], [7.58, 3.083, 16.652], [4.37, 4.35, 18.601], [0.359, 2.936, 16.848], [5.883, 0.486, 17.807], [0.059, 7.68, 17.278], [7.287, 6.689, 13.062], [2.142, 8.005, 18.814], [4.057, 6.137, 17.783], [9.424, 3.319, 19.102], [2.405, 9.499, 22.65], [5.924, 3.063, 19.033], [2.402, 2.815, 21.125], [2.686, 4.08, 15.708], [5.902, 8.064, 21.13], [9.283, 1.691, 16.492], [4.153, 6.661, 20.644], [8.037, 7.553, 17.329], [9.404, 9.496, 22.655], [7.652, 9.183, 20.838], [2.402, 1.439, 22.597], [4.348, 8.389, 16.813], [2.351, 0.289, 18.553], [4.155, 0.15, 22.222], [7.513, 10.238, 18.968], [5.915, 7.248, 17.451], [2.403, 6.69, 22.6], [0.653, 9.183, 20.834], [0.656, 6.662, 20.643], [9.338, 9.305, 19.089], [0.653, 3.933, 20.832], [5.903, 2.816, 21.125], [7.654, 0.149, 22.223], [2.4, 4.248, 22.651], [7.651, 6.663, 20.644], [3.378, 5.745, 15.051], [4.152, 1.412, 20.641], [7.653, 5.399, 22.223], [0.655, 1.411, 20.639], [9.403, 2.815, 21.124], [2.072, 9.232, 16.552], [5.904, 4.244, 22.654], [6.345, 5.453, 18.286], [4.152, 5.399, 22.225], [7.654, 1.411, 20.64], [0.703, 9.427, 15.115], [0.654, 5.399, 22.222], [9.403, 6.686, 22.597], [7.634, 3.966, 18.438], [4.153, 3.933, 20.836], [2.481, 3.605, 18.96], [9.403, 8.065, 21.129], [6.417, 7.042, 15.398], [4.156, 9.186, 20.833], [9.403, 1.435, 22.593], [0.47, 4.901, 14.074], [2.404, 8.066, 21.127], [3.946, 10.282, 17.458], [0.654, 0.15, 22.221], [4.9, 7.228, 13.429], [2.531, 7.23, 16.948], [9.336, 6.307, 15.581], [5.902, 9.493, 22.659], [5.95, 2.674, 14.132], [9.404, 4.246, 22.652], [8.563, 1.166, 18.137], [5.85, 1.915, 15.964], [6.154, 8.543, 18.948], [0.617, 4.147, 18.386], [5.904, 1.433, 22.592], [7.654, 3.933, 20.835], [5.9, 6.684, 22.6], [6.28, 7.505, 13.962], [4.239, 5.803, 13.746], [9.218, 9.24, 14.351], [9.316, 6.813, 17.081], [9.768, 8.665, 12.819], [4.349, 3.45, 16.737], [9.375, 5.517, 17.94], [1.61, 5.301, 16.978], [8.654, 6.978, 10.656], [6.639, 9.04, 13.879], [4.18, 0.874, 15.87]]}, "structure_after_r2SCAN": {"cell_angstrom": [10.5, 10.5, 28.0], "elements": "Si Si O O O Si O Si Si O O Si O O Si O O O O O O Si O O Si Si Si Si O O O Si O O O O Si O Si O O O O O Si O O O Si O O Si O Si O O Si O O O Si O Si O O O O O Si O Si O Hf O Hf O O O O O O O O O Hf Hf Hf Hf O O O O O O O Hf Hf Hf O O O O O Hf Hf O O O O Hf O Hf O O O Hf O Hf Hf O Hf O O Hf O O O O Hf Hf Hf O Hf O O O O O Hf O Hf O O O P Be O P Be O O O O O O", "tags": "11010011101110000100101101000010011000100000001101111100010111110011101111111111112121212122211211222122222122221212212212121221212111212111122211111111111", "positions_angstrom": [[0.836, 3.294, 13.265], [5.66, 7.499, 9.64], [6.332, 1.3, 5.341], [2.88, 2.396, 10.187], [5.314, 8.679, 8.549], [4.929, 1.329, 6.195], [4.692, 1.884, 12.021], [7.992, 3.578, 10.706], [1.322, -0.062, 12.507], [9.841, 3.925, 7.068], [6.538, 3.527, 11.39], [8.038, 9.946, 14.058], [0.127, 0.66, 11.697], [1.359, 10.039, 5.588], [8.41, 9.022, 7.535], [3.289, 8.158, 5.768], [5.456, 6.79, 6.564], [8.83, 4.619, 11.67], [3.045, 9.826, 7.781], [9.927, 9.384, 7.106], [4.413, 6.576, 10.155], [8.284, 3.799, 7.53], [1.355, 0.4, 14.064], [7.829, 0.41, 15.36], [10.483, 0.13, 6.233], [0.154, 6.204, 14.275], [7.74, 1.018, 6.116], [6.879, 6.454, 7.259], [4.402, 2.863, 6.275], [0.426, 1.409, 7.103], [8.899, 8.994, 11.742], [3.821, 6.833, 6.547], [3.861, 0.31, 5.505], [4.659, 4.407, 12.989], [9.961, 2.394, 13.488], [8.003, 7.577, 6.93], [0.567, 2.962, 7.494], [3.082, 6.84, 8.026], [8.115, 8.397, 10.52], [7.867, 2.301, 7.102], [8.279, 9.181, 9.127], [9.19, 0.723, 5.362], [6.716, 6.516, 8.878], [3.444, 5.372, 5.921], [4.472, 10.071, 8.554], [1.948, 3.514, 6.92], [8.153, 0.573, 12.902], [4.387, 0.155, 10.031], [2.856, 9.693, 6.151], [1.321, 7.18, 14.733], [8.741, 2.181, 10.965], [3.371, 5.75, 9.204], [6.504, 8.221, 10.813], [9.336, 1.443, 12.252], [8.104, 3.951, 9.122], [0.556, 2.949, 9.113], [3.469, 4.04, 6.87], [0.964, 8.874, 12.707], [7.447, 10.14, 6.897], [10.618, 10.323, 16.504], [5.533, 3.121, 12.647], [2.683, 0.246, 11.787], [1.655, 3.459, 10.212], [0.994, 3.469, 11.681], [3.98, 4.497, 8.376], [5.157, 0.792, 7.729], [2.139, 5.028, 9.984], [2.2, 2.873, 13.998], [3.673, 1.227, 11.0], [7.414, 4.981, 6.834], [8.703, 6.174, 11.944], [9.957, 6.755, 12.87], [1.103, 9.331, 18.239], [7.884, 2.916, 16.46], [4.638, 4.148, 18.394], [0.712, 2.791, 16.624], [6.133, 0.206, 17.566], [0.262, 7.53, 17.062], [7.414, 6.559, 12.874], [2.414, 7.759, 18.589], [4.283, 5.927, 17.564], [9.694, 3.046, 18.818], [2.673, 9.116, 22.369], [6.183, 2.803, 18.75], [2.671, 2.432, 20.844], [2.801, 3.839, 15.607], [6.17, 7.681, 20.849], [9.557, 1.528, 16.325], [4.421, 6.277, 20.363], [8.237, 7.428, 17.167], [9.672, 9.112, 22.374], [7.92, 8.799, 20.557], [2.67, 1.056, 22.316], [4.602, 8.16, 16.505], [2.64, 0.077, 18.328], [4.423, -0.234, 21.941], [7.792, 9.923, 18.697], [6.105, 7.002, 17.222], [2.671, 6.306, 22.319], [0.921, 8.799, 20.554], [0.924, 6.278, 20.362], [9.627, 9.084, 18.886], [0.921, 3.549, 20.551], [6.171, 2.433, 20.844], [7.922, -0.235, 21.942], [2.669, 3.864, 22.37], [7.92, 6.279, 20.363], [3.468, 5.58, 14.981], [4.42, 1.028, 20.36], [7.922, 5.016, 21.942], [0.924, 1.027, 20.358], [9.671, 2.432, 20.843], [2.322, 9.013, 16.338], [6.172, 3.86, 22.373], [6.559, 5.215, 18.059], [4.421, 5.016, 21.944], [7.922, 1.028, 20.359], [0.883, 9.249, 14.989], [0.922, 5.015, 21.941], [9.672, 6.303, 22.316], [7.896, 3.773, 18.239], [4.422, 3.55, 20.556], [2.736, 3.394, 18.708], [9.671, 7.682, 20.848], [6.645, 6.746, 15.216], [4.424, 8.802, 20.552], [9.671, 1.052, 22.312], [0.562, 4.701, 14.019], [2.672, 7.682, 20.846], [4.202, 10.034, 17.209], [0.922, -0.234, 21.94], [5.031, 7.09, 13.36], [2.781, 6.998, 16.661], [9.481, 6.17, 15.416], [6.171, 9.11, 22.378], [6.177, 2.527, 14.032], [9.672, 3.862, 22.371], [8.762, 0.919, 17.907], [6.081, 1.748, 15.854], [6.333, 8.263, 18.73], [0.869, 3.986, 18.226], [6.172, 1.05, 22.311], [7.922, 3.55, 20.554], [6.168, 6.301, 22.319], [6.439, 7.324, 13.834], [4.356, 5.682, 13.711], [9.396, 9.051, 14.232], [9.513, 6.67, 16.909], [9.948, 8.495, 12.71], [4.556, 3.271, 16.529], [9.582, 5.374, 17.772], [1.78, 5.156, 16.839], [8.727, 6.868, 10.502], [6.798, 8.857, 13.826], [4.426, 0.695, 15.672]]}, "run_times": ["melt and quench of 2 cells with the learned potential PET-MAD, 64 runs (155 atoms): 3,953 to 5,178 s each on 4 vCPUs (AMD EPYC).", "r²SCAN relaxation, 128 runs (155 atoms): 99 to 904 s each on 16 vCPUs (AMD EPYC, Intel Xeon).", "HSE06 single point, 3 runs (155 atoms): 358 to 512 s each on 16 vCPUs (AMD EPYC)."]}